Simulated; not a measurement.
{"subject": "Diffusion of one Al adatom at a close-packed step of Ta(110)", "series": ["Adatoms at a close-packed step of Ta(110), in which the adatom changes", "Al adatoms at a close-packed step of metals' bcc (110) faces, in which the substrate's metal changes"], "substrate": "The cell has Ta₈₀ and one adatom, in 11.37 × 12.28 Å at 90°, and is 25.1 Å high. It was cut from the bcc crystal (a = 3.281 Å in PBEsol), with close-packed rows along x, and its lowest 40 atoms are held. The slab is the vicinal (5 4 1) face, whose straight steps have no kinks and lie only four or five rows apart. The clean slab was relaxed in each semilocal method, also from one random shake, which found nothing lower by over 0.02 eV. No other reconstruction was tried, whatever the real face does.", "method": {"PBEsol": "Plane-wave PAW in the DFT code, with a cutoff of 420 eV (the middle of a smooth one), 3 × 3 k-points centred on Γ, Gaussian smearing of 0.15 eV extrapolated to zero, and a dipole correction. Sites and saddles were run without spin, unless a test of each found a lower magnetic state. Each site and saddle is converged to 0.03 eV/Å on DFT's own forces, and each saddle's DFT curvature along its path is negative or nearly zero, unless a doubt says otherwise. Forces had an SCF tolerance of 1e-6 eV an atom, which is looser than the default. Each energy had the default, and the program's search for lower electronic states. In a magnetic slab that search keeps the order of the slab's moments.", "r²SCAN+rVV10": "Converged in the same way at its own lattice constant (+0.4%), with a cutoff of 450 eV. Its points began at PBEsol's, and it had no search of its own for other sites or paths.", "RPBE": "Converged in the same way at its own lattice constant (+1.8%), with a cutoff of 420 eV. Its points began at PBEsol's, and it had no search of its own for other sites or paths.", "search": "The learned potential PET-MAD-S v1.6.0, corrected to this case's 36 PBEsol points, proposed the structures. From 26 unlike places it found 4 sites and traced 3 paths between sites, and 1 exchange with one surface atom, of which DFT followed the lowest if it came within about 0.6 eV of the hops. Every energy here is DFT's, but which sites a saddle joins, and the stability of each point in other directions, rest on that corrected potential.", "left_out": "The energies have no zero-point or thermal part, and no spin–orbit coupling. The cell is neutral, and the surface has no defects but those named."}, "known_errors": ["Against 5 measured barriers along steps, r²SCAN+rVV10's median error is 35% (0.27 eV), and against 10 measured Ehrlich–Schwoebel barriers it is 0.15 eV (120% of their mean size), with 0.68 eV the worst. PBEsol's are 39% and 136%, and RPBE's 30% and 98%. Always guessing the median measured value would err by 18% and 0.05 eV (44%), so both miss our marks. It was noticed afterwards that one measured descent probably counts from a trap at the step's brink. Counted so, r²SCAN+rVV10's median error falls to 0.10 eV (85%), which still misses. Real steps have kinks, at which descent can be easier. On flat faces, mostly of metals, r²SCAN+rVV10's barriers have a median error of 26% against 87 measurements, which misses our mark of 20%.", "Against 26 measured adsorption energies of metal atoms, nearly all on metals, r²SCAN+rVV10's median error is 26% (0.53 eV; always guessing the measured median gives 15%), and it binds too strongly in 21. That misses our mark of 10%.", "A harder search from other starts, begun on another potential, was made for 7 random cases of this sort (1 slower one had not ended, and may do worse). It changed none of 27 barriers by over 0.03 eV, and 1 more had a value in only one of the searches. Rearranged structures are only met by chance, and it met one over 0.1 eV below the usual search's lowest in none of those cases.", "In 4 random cases at steps, one more layer with a finer k-mesh and more vacuum changed barriers by a mean of 0.02 eV (4% of their mean size) and at most 0.05 eV, and adsorption energies by a mean of 0.01 eV (1% or less of their mean size) and at most 0.01 eV. It changed one case's Ehrlich–Schwoebel barriers by more, from +0.09 to -0.06 eV by a hop, and from -0.07 to -0.16 by exchange. Wider terraces weren't tried. "], "meanings": "An adsorption energy is from the clean slab and the free atom, and is negative where the atom binds. The terrace's hop runs along the step, between the first and second rows behind the edge's own. A barrier for descending counts from the lowest site at the brink, or from the terrace's if the brink has none. An Ehrlich–Schwoebel barrier is the descent's saddle less that of the terrace's hop. In an exchange the adatom takes the place of an atom of the edge, and pushes it out to the step's foot. Exchange on the terrace and along the foot isn't covered, though on some (100) faces it is the terrace's easier move.", "doubts": ["Some of these results are doubtful; see the notes after them."], "energies_eV": {"barrier for hopping on the terrace": {"PBEsol": 0.361, "r²SCAN+rVV10": 0.377, "RPBE": 0.361}, "barrier for hopping along the step's foot": {"PBEsol": 0.383, "r²SCAN+rVV10": 0.397, "RPBE": 0.355}, "barrier for descending by a hop": {"PBEsol": 0.912, "r²SCAN+rVV10": 1.015, "RPBE": 0.87}, "Ehrlich–Schwoebel barrier, by a hop": {"PBEsol": 0.526, "r²SCAN+rVV10": 0.575, "RPBE": 0.451}, "barrier for descending by exchange": {"PBEsol": 0.544, "r²SCAN+rVV10": 0.464, "RPBE": 0.468}, "Ehrlich–Schwoebel barrier, by exchange": {"PBEsol": 0.158, "r²SCAN+rVV10": 0.024, "RPBE": 0.049}, "energy at the step's foot, from the terrace": {"PBEsol": -0.891, "RPBE": -0.783}, "adsorption energy at the step's foot": {"PBEsol": -4.72, "r²SCAN+rVV10": -4.792, "RPBE": -4.016}}, "agreement_between_methods": ["The barrier for hopping along the step's foot spans 0.042 eV among these 3 methods, or 11% of their mean size.", "The adsorption energy at the step's foot spans 0.776 eV among these 3 methods, or 17% of their mean size.", "Of descent by a hop and descent by exchange, descent by exchange is lower in PBEsol, r²SCAN+rVV10 and RPBE.", "They agree on the sign of each energy that more than one of them gives."], "rates_per_second": {"about": "At 25, 100, 250 and 400 °C, for crossing one copy of that saddle from the site that its barrier counts from, by transition-state theory with no tunnelling or recrossing. Every method takes PBEsol's prefactors, which treat the adatom alone, on a held slab, as a quantum harmonic oscillator. The prefactors haven't been checked against measurements, and an error of 0.1 eV in a barrier changes a rate 49-fold at 25 °C and 5.6-fold at 400 °C.", "hopping on the terrace": {"prefactor": "4.7e12, 4.7e12, 4.6e12, 4.6e12 (from vibrations of 3.2, 6.3 and 7.9 THz at the site, and 4.7 and 7.6 THz across the saddle)", "PBEsol": "3.7e6, 6.2e7, 1.5e9, 9.1e9", "r²SCAN+rVV10": "2.0e6, 3.8e7, 1.1e9, 6.9e9", "RPBE": "3.7e6, 6.2e7, 1.5e9, 9.1e9", "fastest_over_slowest": "1.9, 1.6, 1.4, 1.3"}, "hopping along the step's foot": {"prefactor": "4.4e12, 4.4e12, 4.4e12, 4.4e12 (from vibrations of 4.2, 6.3 and 7.8 THz at the site, and 5.9 and 7.9 THz across the saddle)", "PBEsol": "1.5e6, 3.0e7, 8.9e8, 5.9e9", "r²SCAN+rVV10": "8.6e5, 1.9e7, 6.5e8, 4.6e9", "RPBE": "4.4e6, 7.1e7, 1.7e9, 9.6e9", "fastest_over_slowest": "5.1, 3.7, 2.5, 2.1"}, "descending by a hop": {"prefactor": "5.5e12, 5.5e12, 5.4e12, 5.4e12 (from vibrations of 3.3, 5.7 and 7.9 THz at the site, and 4.0 and 7.1 THz across the saddle)", "PBEsol": "2.1e-3, 2.6e0, 8.8e3, 8.0e5", "r²SCAN+rVV10": "3.9e-5, 1.1e-1, 9.0e2, 1.3e5", "RPBE": "1.1e-2, 9.7e0, 2.2e4, 1.6e6", "fastest_over_slowest": "2.8e2, 91, 25, 12"}, "descending by exchange": {"prefactor": "4.7e12, 4.7e12, 4.6e12, 4.6e12 (assumed to be that for hopping on the terrace, so these rates may be tenfold off or more)", "PBEsol": "3.0e3, 2.1e5, 2.7e7, 3.9e8", "r²SCAN+rVV10": "6.8e4, 2.5e6, 1.6e8, 1.5e9", "RPBE": "5.8e4, 2.2e6, 1.4e8, 1.4e9", "fastest_over_slowest": "23, 12, 5.9, 4"}}, "sites_and_saddles_in_PBEsol": {"terrace site": {"nearest_neighbours_A": "1 Ta at 2.62, 1 Ta at 2.63, 1 Ta at 2.93, 1 Ta at 2.96", "distance_beyond_the_edge's_row_A": -3.89, "height_over_the_edge's_row_A": 2.0, "most_displaced_atom_of_the_slab": "Ta, by 0.13 Å", "adatom's_Bader_charge_e": 0.17, "adatom's_Hirshfeld_moment_muB": 0.0, "change_in_the_work_function_eV": -0.15, "atoms_around_the_adatom_A": "Al 0.00 0.00 0.00; Ta 1.03 1.05 -2.16; Ta -1.01 -1.79 -1.63; Ta -1.84 0.95 -2.07; Ta 1.86 -1.67 -1.58; Ta 0.01 -0.75 -4.05"}, "saddle on the terrace": {"energy_over_the_terrace_site_eV": 0.361, "nearest_neighbours_A": "1 Ta at 2.63, 1 Ta at 2.65", "distance_beyond_the_edge's_row_A": -3.91, "height_over_the_edge's_row_A": 2.19, "most_displaced_atom_of_the_slab": "Ta, by 0.15 Å", "adatom's_Bader_charge_e": 0.16, "adatom's_Hirshfeld_moment_muB": 0.0, "change_in_the_work_function_eV": -0.16, "adatom's_rough_share_of_the_motion_along_the_path": 0.97, "atoms_around_the_adatom_A": "Al 0.00 0.00 0.00; Ta -0.47 0.98 -2.39; Ta 0.55 -1.83 -1.84; Ta -2.29 -1.67 -1.76; Ta 2.37 0.85 -2.23; Ta -3.29 0.92 -2.29"}, "site at the brink": {"energy_over_the_terrace_site_eV": -0.026, "nearest_neighbours_A": "1 Ta at 2.62, 1 Ta at 2.67, 1 Ta at 2.93, 1 Ta at 2.96", "distance_beyond_the_edge's_row_A": -1.19, "height_over_the_edge's_row_A": 2.03, "most_displaced_atom_of_the_slab": "Ta, by 0.20 Å", "adatom's_Bader_charge_e": 0.2, "adatom's_Hirshfeld_moment_muB": 0.0, "change_in_the_work_function_eV": -0.03, "atoms_around_the_adatom_A": "Al 0.00 0.00 0.00; Ta -0.77 -1.75 -1.79; Ta 1.06 1.06 -2.20; Ta -1.79 0.93 -2.12; Ta 2.00 -1.42 -1.65; Ta 0.11 -0.76 -4.12"}, "saddle of the descent by a hop": {"energy_over_the_terrace_site_eV": 0.886, "nearest_neighbours_A": "1 Ta at 2.68, 1 Ta at 2.69", "distance_beyond_the_edge's_row_A": 1.16, "height_over_the_edge's_row_A": 1.94, "most_displaced_atom_of_the_slab": "Ta, by 0.07 Å", "adatom's_Bader_charge_e": 0.23, "adatom's_Hirshfeld_moment_muB": 0.0, "change_in_the_work_function_eV": -0.05, "adatom's_rough_share_of_the_motion_along_the_path": 0.96, "atoms_around_the_adatom_A": "Al 0.00 0.00 0.00; Ta -1.41 0.76 -2.14; Ta 1.47 0.77 -2.11; Ta 0.34 -1.11 -3.85; Ta 0.36 3.29 -2.51; Ta -2.51 -1.10 -3.91; Ta -0.55 1.56 -4.51; Ta 4.28 0.76 -2.09"}, "saddle of the descent by exchange": {"energy_over_the_terrace_site_eV": 0.519, "nearest_neighbours_A": "1 Ta at 2.62, 1 Ta at 2.70, 1 Ta at 2.71, 1 Ta at 2.85", "distance_beyond_the_edge's_row_A": -0.8, "height_over_the_edge's_row_A": 1.34, "most_displaced_atom_of_the_slab": "Ta, by 1.42 Å, with its neighbours 1 Ta at 2.53, 1 Al at 2.62, 1 Ta at 2.65, 1 Ta at 2.88 Å", "adatom's_Bader_charge_e": 0.18, "adatom's_Hirshfeld_moment_muB": 0.0, "change_in_the_work_function_eV": -0.06, "adatom's_rough_share_of_the_motion_along_the_path": 0.26, "atoms_around_the_adatom_A": "Al 0.00 0.00 0.00; Ta -0.11 -2.42 -1.00; Ta -1.44 1.63 -1.61; Ta 1.54 1.61 -1.54; Ta 2.41 -1.04 -1.10; Ta -2.85 -0.88 -1.17; Ta 0.53 -0.29 -3.31"}, "site at the step's foot": {"energy_over_the_terrace_site_eV": -0.891, "nearest_neighbours_A": "1 Ta at 2.65, 1 Ta at 2.77, 1 Ta at 2.79, 1 Ta at 2.93, 1 Ta at 3.11", "distance_beyond_the_edge's_row_A": 2.62, "height_over_the_edge's_row_A": -0.05, "most_displaced_atom_of_the_slab": "Ta, by 0.20 Å", "adatom's_Bader_charge_e": 0.1, "adatom's_Hirshfeld_moment_muB": 0.0, "change_in_the_work_function_eV": 0.03, "atoms_around_the_adatom_A": "Al 0.00 0.00 0.00; Ta 1.02 0.74 -2.34; Ta -0.83 2.61 -0.38; Ta -0.87 -1.98 -1.76; Ta -1.89 0.71 -2.13; Ta 1.92 2.40 -0.43; Ta 1.95 -1.89 -1.75"}, "saddle along the step's foot": {"energy_over_the_terrace_site_eV": -0.508, "nearest_neighbours_A": "1 Ta at 2.64, 1 Ta at 2.76, 1 Ta at 2.79", "distance_beyond_the_edge's_row_A": 2.7, "height_over_the_edge's_row_A": 0.09, "most_displaced_atom_of_the_slab": "Ta, by 0.17 Å", "adatom's_Bader_charge_e": 0.14, "adatom's_Hirshfeld_moment_muB": 0.0, "change_in_the_work_function_eV": 0.04, "adatom's_rough_share_of_the_motion_along_the_path": 0.94, "atoms_around_the_adatom_A": "Al 0.00 0.00 0.00; Ta -0.52 0.81 -2.46; Ta 0.56 2.64 -0.58; Ta 0.56 -1.91 -1.95; Ta 2.33 0.76 -2.28; Ta -2.20 2.49 -0.60; Ta -2.25 -1.84 -1.88; Ta -3.36 0.77 -2.39"}}, "clean_surface": {"work_function_eV": {"PBEsol": 4.48, "r²SCAN+rVV10": 4.53, "RPBE": 4.24}, "largest_Hirshfeld_moment_of_an_atom_muB": {"PBEsol": 0.0, "r²SCAN+rVV10": 0.38, "RPBE": 0.0}}, "free_atom": {"moment_muB": {"PBEsol": 1.0, "r²SCAN+rVV10": 1.0, "RPBE": 1.0}}, "notes_on_the_results": {"doubts": ["For the terrace site, saddle on the terrace and saddle of the descent by exchange, the program warned in r²SCAN+rVV10 that it couldn't confirm the electronic state as the lowest.", "The clean slab is magnetic in r²SCAN+rVV10 (up to 0.38 μB on an atom), but not in PBEsol and RPBE. That magnetism may be an error of the functional, which its values then carry."]}, "run_times": ["r²SCAN+rVV10 relaxation of a bulk metal in the DFT code (1 atoms): 12 s on 8 vCPUs (AMD EPYC).", "r²SCAN+rVV10 relaxation of a clean slab (80 atoms): 391 s on one H100.", "PBEsol relaxation of a bulk metal in the DFT code (1 atoms): 8 s on 8 vCPUs (AMD EPYC).", "PBEsol relaxation of a clean slab, 2 runs (80 atoms): 20 to 40 s each on one H100.", "search for sites and paths on the learned potential PET-MAD-S v1.6.0 (81 atoms): 243 s on 8 vCPUs (AMD EPYC).", "PBEsol single points that steer the search in the DFT code, 4 runs (81 atoms): 14 to 36 s each on one H100.", "search for sites and paths on the learned potential PET-MAD-S v1.6.0, corrected to the DFT points so far, 3 runs (81 atoms): 150 to 506 s each on 8 vCPUs (AMD EPYC).", "PBEsol points that settle a minimum, and its search for lower states, in the DFT code, 3 runs (81 atoms): 53 to 69 s each on one H100.", "PBEsol points that settle a saddle, and its search for lower states, in the DFT code, 4 runs (81 atoms): 50 to 75 s each on one H100.", "PBEsol single point of a clean slab, with the search for lower states, in the DFT code (80 atoms): 34 s on one H100.", "PBEsol states of a free atom in the DFT code (1 atoms): 65 s on 8 vCPUs (AMD EPYC).", "PBEsol single points for the adatom's vibrations in the DFT code, 6 runs (81 atoms): 27 to 46 s each on one H100.", "r²SCAN+rVV10 single point of a clean slab, with the search for lower states, in the DFT code (80 atoms): 180 s on one H100.", "r²SCAN+rVV10 states of a free atom in the DFT code (1 atoms): 222 s on 8 vCPUs (AMD EPYC).", "r²SCAN+rVV10 points that settle a minimum, and its search for lower states, in the DFT code, 3 runs (81 atoms): 174 to 213 s each on one H100.", "r²SCAN+rVV10 points that settle a saddle, and its search for lower states, in the DFT code, 4 runs (81 atoms): 187 to 235 s each on one H100.", "RPBE relaxation of a bulk metal in the DFT code (1 atoms): 9 s on 8 vCPUs (AMD EPYC).", "RPBE relaxation of a clean slab, 2 runs (80 atoms): 24 to 44 s each on one H100.", "RPBE single point of a clean slab, with the search for lower states, in the DFT code (80 atoms): 39 s on one H100.", "RPBE states of a free atom in the DFT code (1 atoms): 41 s on 8 vCPUs (AMD EPYC).", "RPBE points that settle a minimum, and its search for lower states, in the DFT code, 3 runs (81 atoms): 52 to 76 s each on one H100.", "RPBE points that settle a saddle, and its search for lower states, in the DFT code, 4 runs (81 atoms): 51 to 91 s each on one H100."]}